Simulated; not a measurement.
{"formula": "Sb2O2S", "space_group": "P2_1/m", "property": "phonon spectrum", "method": {"name": "harmonic phonons by finite displacements in r²SCAN+rVV10", "program": "Our DFT code for the forces and phonopy 4.13 for the interpolation, with our own scripts for the force constants and sums", "known_error": "In our tests of r²SCAN, 11 of 136 crystals with a measured structure had an imaginary mode, and in 7 crystals whose lowest mode was at 20i to 73i cm⁻¹, VASP's lay within 9 cm⁻¹ of it."}, "notes": ["The force constants are from frozen waves at 8 distinct wavevectors, on a superlattice that is at least 6 Å across.", "The LO–TO splitting is from Born charges and ε∞ found by perturbation theory in our DFT code with r²SCAN.", "The optical frequencies at Γ are without the shift of the longitudinal modes.", "The zone's boundary is listed only where a wave doubles the cell.", "The dispersion's lines are in the reciprocal axes of the conventional cell, and run from Γ up to the wave that doubles the primitive cell. A point with * is interpolated, which is least sure for the lowest branches, and can make a real mode imaginary. At ζ = 0 the longitudinal modes have their shift for that direction. On a superlattice under 10 Å across, a low mode with * can be off by half or more, as one was in our test of HfVGe.", "A negative frequency is an imaginary one.", "Wavevectors q are in the reciprocal axes of the conventional cell.", "The values leave out spin–orbit coupling.", "The remaining notes are on the crystal's structure and ground state.", "The gap in r²SCAN+rVV10 is typically 20 to 30% too narrow, by our tests."], "caution": "Some of these results are doubtful; see the notes after them.", "structure": {"cell": {"a": 5.686, "b": 3.469, "c": 10.946, "beta": 101.26}, "sites": [["Sb", "2e", 0.0136, 0.25, 0.3105], ["Sb", "2e", 0.7531, 0.25, 0.9357], ["O", "2e", 0.1034, 0.25, 0.9349], ["O", "2e", 0.2408, 0.25, 0.1894], ["S", "2e", 0.7515, 0.25, 0.565]], "relaxed_in": "r²SCAN+rVV10", "starting_structure": "a calculated one from the Alexandria database"}, "values": {"has_imaginary_modes": true, "most_imaginary_frequency_cm-1": -105, "most_imaginary_at": "q = (1/2, 1/2, 0)", "highest_frequency_cm-1": 672, "optical_frequencies_at_gamma_cm-1": [-83, -33, 31, 50, 64, 69, 111, 122, 146, 158, 160, 230, 289, 300, 310, 313, 319, 351, 360, 368, 381, 400, 411, 511, 574, 607, 619], "highest_longitudinal_frequency_at_gamma_cm-1": 659, "frequencies_at_zone_boundary_cm-1": {"q = (1/2, 1/2, 0)": [-105, -105, 85, 85, 90, 90, 100, 100, 122, 122, 143, 143, 182, 182, 227, 227, 293, 293, 330, 330, 342, 342, 378, 378, 406, 406, 511, 511, 581, 581], "q = (0, 1/2, 0)": [-103, -103, 82, 82, 98, 98, 98, 98, 119, 119, 145, 145, 183, 183, 219, 219, 291, 291, 330, 330, 344, 344, 384, 384, 409, 409, 514, 514, 573, 573], "q = (1/2, 1/2, 1/2)": [-101, -101, 80, 80, 96, 96, 102, 102, 118, 118, 143, 143, 182, 182, 227, 227, 294, 294, 330, 330, 341, 341, 378, 378, 407, 407, 510, 510, 581, 581], "q = (0, 1/2, 1/2)": [-101, -101, 86, 86, 94, 94, 100, 100, 118, 118, 146, 146, 184, 184, 219, 219, 292, 292, 330, 330, 344, 344, 385, 385, 409, 409, 513, 513, 574, 574], "q = (0, 0, 1/2)": [-80, -33, 15, 16, 33, 33, 39, 48, 74, 112, 140, 155, 159, 169, 231, 287, 303, 311, 318, 321, 350, 369, 377, 391, 400, 412, 574, 574, 619, 627], "q = (1/2, 0, 0)": [-78, -39, -8, 31, 38, 42, 54, 56, 56, 115, 122, 152, 155, 159, 229, 294, 296, 310, 316, 318, 350, 366, 369, 381, 399, 413, 514, 566, 591, 671], "q = (1/2, 0, 1/2)": [-77, -39, 18, 26, 31, 44, 52, 56, 62, 115, 128, 158, 158, 161, 231, 293, 297, 309, 311, 319, 351, 368, 369, 390, 399, 409, 536, 559, 583, 672]}, "dispersion_cm-1": {"(ζ, 0, 0)": {"ζ = 0": [-83, -33, 0, 0, 0, 31, 50, 64, 69, 111, 123, 149, 158, 160, 230, 289, 300, 310, 319, 323, 351, 361, 368, 381, 400, 411, 514, 574, 619, 643], "ζ = 1/4*": [-81, -36, -7, 21, 27, 39, 47, 60, 65, 113, 122, 150, 157, 159, 229, 291, 299, 309, 319, 320, 350, 363, 369, 381, 400, 412, 514, 571, 600, 661], "ζ = 1/2": [-78, -39, -8, 31, 38, 42, 54, 56, 56, 115, 122, 152, 155, 159, 229, 294, 296, 310, 316, 318, 350, 366, 369, 381, 399, 413, 514, 566, 591, 671]}, "(0, ζ, 0)": {"ζ = 0": [-33, 0, 0, 0, 31, 50, 60, 64, 69, 122, 146, 158, 160, 230, 252, 300, 310, 313, 319, 351, 359, 360, 381, 389, 400, 411, 511, 574, 607, 619], "ζ = 1/4*": [30, 41, 45, 57, 57, 102, 103, 111, 119, 137, 139, 151, 153, 212, 214, 248, 306, 313, 328, 335, 350, 356, 379, 381, 394, 434, 520, 552, 577, 578], "ζ = 1/2": [-103, -103, 82, 82, 98, 98, 98, 98, 119, 119, 145, 145, 183, 183, 219, 219, 291, 291, 330, 330, 344, 344, 384, 384, 409, 409, 514, 514, 573, 573]}, "(0, 0, ζ)": {"ζ = 0": [-83, -33, 0, 0, 0, 41, 50, 64, 69, 111, 137, 158, 160, 168, 230, 289, 300, 310, 319, 321, 351, 368, 381, 386, 400, 413, 574, 574, 619, 628], "ζ = 1/4*": [-81, -33, 8, 15, 19, 31, 50, 58, 71, 112, 139, 157, 159, 169, 231, 288, 302, 310, 319, 321, 351, 369, 379, 389, 400, 413, 574, 574, 619, 627], "ζ = 1/2": [-80, -33, 15, 16, 33, 33, 39, 48, 74, 112, 140, 155, 159, 169, 231, 287, 303, 311, 318, 321, 350, 369, 377, 391, 400, 412, 574, 574, 619, 627]}}, "density_of_states": {"bin_width_cm-1": 40, "percent_of_modes": [5, 10, 11, 12, 4, 5, 2, 8, 11, 11, 4, 0, 2, 3, 6, 1, 1], "percent_imaginary": 4.2}, "mean_frequency_cm-1": null, "zero_point_energy_meV_per_atom": null, "vibrational_entropy_J_per_K_mol_atoms": null, "isochoric_heat_capacity_J_per_K_mol_atoms": null}, "ground_state": {"method": "r²SCAN+rVV10", "program": "our DFT code", "energy_above_hull_meV_per_atom": 117, "magnetic_order": "none"}, "notes_on_the_results": {"notes": ["There are imaginary modes at 8 of the 8 wavevectors that were calculated. The lowest calculated mode is 105i cm⁻¹ at q = (1/2, 1/2, 0). It has 52% of its kinetic energy on O and 38% on Sb. O moves furthest. So the crystal would distort at 0 K, unless zero-point motion prevents it. Heat can make such a structure stable, which harmonic phonons can't show.", "The sums over the modes don't count as values, since they need every mode to be real. With every imaginary mode, which is 4.2% of all, taken as a real one of the same size, the sums over the zone give a mean frequency of 255 cm⁻¹, a zero-point energy of 47.5 meV per atom, and at 298 K an entropy of 29.6 and a heat capacity of 21.3 J/(K·mol of atoms). The lowest gap in the spectrum runs from 437 to 509 cm⁻¹.", "The remaining notes are on the crystal's structure and ground state.", "Another structure of this formula, one built by analogy with a form of Bi₂O₂S, in space group Pnnm, whose strongest bonds, judged by their lengths, form a three-dimensional network, lies 28 meV per atom below the crystal."]}, "run_times": {"this_property": ["Our DFT code, r²SCAN+rVV10 single point (10 atoms, 144 k-points): 35 s on 4 vCPUs (Intel Xeon).", "Our DFT code, r²SCAN+rVV10 single point, 82 runs: from 5 s (10 atoms, 144 k-points) to 43 s (20 atoms, 72 k-points) on 16 vCPUs, summing to 18 min.", "Our DFT code, r²SCAN DFPT permittivity and Born charges with their ground state (10 atoms, 64 k-points, further k-points of its own for the field's response): 15 s on 16 vCPUs (AMD EPYC).", "phonopy, phonon spectrum and thermal properties from given force constants (10 atoms): 2 s on 4 vCPUs (Intel Xeon).", "phonopy, phonon density of states from given force constants (10 atoms): 2 s on 4 vCPUs (Intel Xeon).", "phonopy, phonon dispersion from given force constants (10 atoms): 1 s on 4 vCPUs (Intel Xeon).", "Together these used 5.0 vCPU-hours."]}}